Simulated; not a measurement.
{"material": "Ti₅Si₃ on In₂AsP(110)", "family": "semiconductors under one contact", "design": {"semiconductor": "In2AsP", "face": "(110)", "contact": "Ti5Si3"}, "name": "Ti₅Si₃ on In₂AsP(110)", "semiconductor": "In2AsP", "semiconductor_face": "(110)", "contact": "Ti5Si3", "contact_structure": "Mn₅Si₃ type", "contact_space_group": "P6_3/mcm", "spin": "none, so any magnetic order is left out", "terminating_element": null, "segregated_element": null, "method": "Periodic cells of alternating semiconductor and contact, each with two interfaces and its own orientation of the contact, which takes the strain. The learned potential PET-MAD chose each cell's endings and arrangement. Our DFT code then relaxed all but the semiconductor's middle in r²SCAN (PAW, 480 eV). A barrier joins r²SCAN's Fermi level to the bulk's HSE06 band edges through the electrostatic potential in that middle, with spin–orbit coupling in the valence edge. It and the interface energy are means of the cell's two interfaces. The interface energy is against the bulk semiconductor and the strained contact, whose strain energy is the learned potential's, at the chemical potentials given, which are in the middle of any range that is left free, and against the pure element for any added atoms. That with no reservoir has each cell at the potentials that favour it least, of those that the two crystals allow with the difference between the two mixed elements held as given. A relaxation has settled once its forces are under 0.12 eV/Å and the next step promises under 0.03 eV, or once they are under 0.35 eV/Å and two steps have gained under 0.03 eV.", "check_against_measurements": {"summary": "The calculated electron barriers were compared with 84 published values, for cleanly laid metals and a few silicides on 16 semiconductors, and their difference between two semiconductors under one contact was 0.42 eV off (root mean square), or 0.38 eV without two partly finished cases. Diamond, SiC, GaN and ZnO were then set aside, as their barriers had been 0.6 to 1.2 eV off in separate checks of changing the contact, and on the other eleven it was 0.30 eV off, against 0.58 eV for predicting none, with barriers that were 0.16 eV too low on average, and nearly 0.4 eV on ZnS, ZnTe and CdTe. The difference between two contacts on one III–V crystal was worse than predicting none, and so was that between two nitrides or other such compounds on Si or Ge. On Ge, counting a later comparison, six of the seven contacts that were calculated under 0.35 eV measure 0.49 to 0.60. The ordered alloys, InAs, GaSb, AlSb, AlP, BP, BAs, BeTe, CdSe, the polar faces of CdS, compound contacts on any of these but Si and Ge, hole barriers, interface energies and the effect of changing the face are unchecked.", "properties": {"electron barrier": {"bar": "missed, with an error in a change of 0.42 eV, against a bar of 0.40 and 1.50 for predicting no change, once two partly finished cases are counted", "least_change_taken_as_resolved": "0.45 eV"}}, "failed": {"a barrier's change between two contacts on one III–V crystal": "an error in a change of 0.22 eV, against a bar of 0.40 and 0.17 for predicting no change", "a barrier's change between two nitrides or other such compounds on Si or Ge": "an error in a change of 0.36 eV, against a bar of 0.40 and 0.26 for predicting no change"}}, "notes": ["arsenic's chemical potential is against its layers as r²SCAN relaxed them, which lie much further apart than in grey arsenic", "every interface is clean and at 0 K; the search lets the outer 3 to 4 Å of each crystal mix, which for a reactive metal can take up most or all of the contact, as that may be only 11 Å thick", "the search is short and can miss the lowest arrangement, and the barriers have no image lowering or band bending", "the k-mesh is shifted to leave out the zone's centre, so states at a band's very edge aren't sampled; a negative barrier means that the Fermi level lies in the band, and its size is rough", "VASP supplied the band edges' small steps from the k-mesh to the true extrema, and the spin–orbit shift", "the two mixed elements' chemical potentials differ as the energies of formation of InAs and InP do, or as nearly as the contact allows", "In₂AsP is an ordered crystal, which stands for the alloy with equal parts"], "caution": "Some of these results are doubtful; see the notes after them.", "electron_barrier_eV": -0.23, "hole_barrier_eV": 0.98, "hse06_band_gap_eV": 0.75, "interface_energy_J_per_m2": 0.3, "interface_energy_with_no_reservoir_J_per_m2": 1.13, "values_are": "means over the cells", "cells_without_a_result": 0, "barrier_standard_error_eV": 0.14, "barrier_standard_error_is": "from the 0.14 eV by which such a contact's cells usually scatter", "chemical_potentials_against_the_elements_eV": {"In": -0.37, "As": -0.39, "P": -0.37, "Ti": -0.65, "Si": -1.08}, "cells": [{"contact_face": "(10-10)", "contact_strains_percent": [1.8, -1.2], "area_angstrom2": 76.5, "formula": "As19In37P22Si24Ti50", "electron_barrier_eV": -0.23, "hole_barrier_eV": 0.98, "interface_energy_J_per_m2": 0.3, "rough_electron_barriers_at_the_semiconductors_upper_and_lower_faces_from_the_field_in_its_middle_eV": [-0.14, -0.32], "k_mesh": [4, 4, 1], "largest_force_eV_per_angstrom": 0.045, "relaxation_settled": true, "thickest_mixed_layer_angstrom": 2.0, "contact_atoms": 74, "contact_atoms_over_3.6_angstrom_from_the_semiconductors": 48, "structure_from_the_learned_potential": {"lattice_angstrom": [[4.248, 6.001, 0.0], [-8.496, 6.001, 0.0], [1.585, -2.77, 41.547]], "species": ["Ti", "Ti", "Ti", "Ti", "Ti", "Ti", "Ti", "Ti", "Si", "Si", "Si", "Si", "Si", "Si", "Si", "Si", "Ti", "Ti", "Ti", "Ti", "Ti", "Ti", "Ti", "Ti", "P", "P", "Ti", "P", "In", "P", "In", "In", "In", "In", "As", "As", "As", "In", "P", "P", "In", "P", "In", "In", "As", "As", "As", "In", "In", "In", "In", "P", "In", "P", "In", "P", "As", "As", "As", "In", "In", "In", "In", "P", "In", "P", "In", "P", "As", "As", "As", "In", "In", "In", "In", "P", "In", "P", "In", "P", "In", "In", "As", "In", "As", "As", "P", "In", "In", "P", "In", "P", "In", "In", "As", "In", "As", "Ti", "As", "As", "In", "P", "P", "Ti", "Ti", "P", "Ti", "Ti", "Ti", "Ti", "Ti", "Ti", "Si", "Si", "Si", "Ti", "Si", "Ti", "Ti", "Ti", "Ti", "Ti", "Ti", "Ti", "Ti", "Ti", "Ti", "Ti", "Si", "Si", "Si", "Si", "Si", "Si", "Si", "Si", "Ti", "Ti", "Ti", "Ti", "Ti", "Ti", "Ti", "Ti", "Si", "Si", "Si", "Si", "Ti", "Ti", "Ti", "Ti"], "cartesian_positions_angstrom": [[0.835, 6.685, -17.034], [-4.487, 3.686, -17.012], [-0.235, 0.696, -16.979], [-3.413, 9.685, -16.977], [-1.837, 5.174, -16.453], [0.28, 3.677, -16.438], [-3.941, 6.681, -16.435], [-6.082, 8.192, -16.406], [-6.289, 5.607, -16.068], [2.627, 4.79, -16.05], [-1.538, 7.744, -16.052], [-2.101, 2.593, -16.033], [0.074, 5.639, -14.75], [-3.717, 4.706, -14.695], [-4.163, 8.618, -14.676], [0.505, 1.773, -14.656], [-3.947, 11.185, -14.342], [-1.799, 9.651, -14.293], [2.405, 6.702, -14.185], [0.319, 8.172, -14.043], [-2.36, 6.699, -13.855], [-1.372, 3.659, -13.822], [1.93, 3.739, -13.76], [-5.607, 6.715, -13.742], [-6.748, 5.118, -12.373], [-1.377, 8.216, -12.218], [-3.722, 8.994, -12.166], [-2.126, 2.134, -12.119], [-0.221, 5.595, -12.014], [-6.064, 8.33, -11.868], [-3.823, 5.552, -11.795], [3.249, 5.642, -11.745], [-2.049, 8.986, -9.636], [-2.081, 2.91, -9.615], [-4.374, 10.45, -9.545], [-0.039, 4.603, -9.541], [-4.176, 4.483, -9.467], [1.98, 2.922, -9.434], [-2.114, 7.56, -7.483], [2.141, 7.49, -7.473], [4.24, 6.028, -7.415], [-6.386, 7.442, -7.4], [-0.011, 6.09, -7.394], [-4.205, 6.092, -7.393], [-4.248, 4.501, -5.309], [-4.248, 10.502, -5.309], [0.0, 4.501, -5.309], [-2.124, 8.954, -5.309], [-6.372, 8.954, -5.309], [-2.124, 2.953, -5.309], [-4.248, 6.048, -3.186], [-2.124, 7.501, -3.186], [0.0, 0.047, -3.186], [-6.372, 7.501, -3.186], [0.0, 6.048, -3.186], [-2.124, 1.5, -3.186], [-4.248, 4.501, -1.062], [-4.248, 10.502, -1.062], [0.0, 4.501, -1.062], [-2.124, 8.954, -1.062], [-6.372, 8.954, -1.062], [-2.124, 2.953, -1.062], [-4.248, 6.048, 1.062], [-2.124, 7.501, 1.062], [0.0, 0.047, 1.062], [-6.372, 7.501, 1.062], [0.0, 6.048, 1.062], [-2.124, 1.5, 1.062], [-4.248, 4.501, 3.186], [-4.248, 10.502, 3.186], [0.0, 4.501, 3.186], [-2.124, 8.954, 3.186], [-6.372, 8.954, 3.186], [-2.124, 2.953, 3.186], [-4.248, 6.048, 5.309], [-2.124, 7.501, 5.309], [0.0, 0.047, 5.309], [-6.372, 7.501, 5.309], [0.0, 6.048, 5.309], [-2.124, 1.5, 5.309], [-2.101, 3.013, 7.362], [-2.154, 8.991, 7.388], [-4.27, 4.496, 7.405], [-6.38, 8.878, 7.475], [0.064, 4.507, 7.479], [-4.296, 10.499, 7.481], [-2.135, 7.432, 9.409], [-4.297, 6.079, 9.475], [0.11, 6.189, 9.497], [-2.098, 1.767, 9.582], [4.013, 5.985, 9.687], [-6.538, 7.405, 9.751], [2.476, 3.806, 11.179], [-1.999, 3.576, 11.503], [-4.532, 4.504, 11.597], [-1.51, 8.113, 11.777], [0.057, 5.233, 12.054], [-6.24, 6.422, 12.227], [-4.297, 7.988, 12.6], [3.836, 5.96, 12.665], [-2.131, 1.851, 13.686], [1.602, 2.724, 14.104], [-6.459, 4.891, 14.179], [1.772, 5.187, 14.192], [-0.418, 6.72, 14.235], [-2.682, 5.741, 14.28], [-4.195, 3.874, 14.286], [-4.556, 9.866, 14.358], [-2.494, 8.306, 14.423], [-0.78, 3.991, 14.803], [-5.002, 6.837, 14.888], [0.378, 0.825, 14.943], [-0.763, 8.315, 16.382], [0.399, 5.528, 16.446], [3.313, 5.291, 16.47], [-2.292, 1.721, 16.475], [-3.947, 8.504, 16.532], [1.832, 3.11, 16.539], [-2.379, 10.652, 16.581], [-2.348, 6.142, 16.627], [-5.034, 6.9, 18.144], [-0.758, 3.937, 18.096], [-3.953, 3.93, 18.091], [0.265, 0.882, 18.105], [-4.503, 9.912, 18.652], [-0.228, 6.93, 18.609], [-2.346, 8.42, 18.605], [1.872, 5.418, 18.646], [-6.39, 4.98, 19.065], [-2.129, 2.006, 19.011], [-2.587, 5.845, 19.085], [1.636, 2.825, 19.042], [-4.244, 7.984, 20.422], [-0.024, 5.0, 20.416], [-0.472, 8.845, 20.405], [3.776, 5.833, 20.426], [-4.491, 5.412, 20.826], [-0.249, 2.412, 20.808], [-6.614, 6.911, 20.818], [-2.368, 3.913, 20.819], [-2.893, 9.918, 21.358], [1.362, 6.928, 21.324], [-1.831, 6.919, 21.361], [2.401, 3.903, 21.336], [-2.978, 5.305, 22.97], [1.264, 2.293, 22.949], [-5.996, 5.529, 22.969], [-1.754, 2.53, 22.951], [-4.473, 7.695, 22.967], [-0.219, 4.693, 22.962], [-0.256, 9.145, 22.954], [3.983, 6.134, 22.973]]}, "structure_relaxed_in_r2scan": {"lattice_angstrom": [[4.248, 6.001, 0.0], [-8.496, 6.001, 0.0], [1.592, -2.777, 41.567]], "species": ["Ti", "Ti", "Ti", "Ti", "Ti", "Ti", "Ti", "Ti", "Si", "Si", "Si", "Si", "Si", "Si", "Si", "Si", "Ti", "Ti", "Ti", "Ti", "Ti", "Ti", "Ti", "Ti", "P", "P", "Ti", "P", "In", "P", "In", "In", "In", "In", "As", "As", "As", "In", "P", "P", "In", "P", "In", "In", "As", "As", "As", "In", "In", "In", "In", "P", "In", "P", "In", "P", "As", "As", "As", "In", "In", "In", "In", "P", "In", "P", "In", "P", "As", "As", "As", "In", "In", "In", "In", "P", "In", "P", "In", "P", "In", "In", "As", "In", "As", "As", "P", "In", "In", "P", "In", "P", "In", "In", "As", "In", "As", "Ti", "As", "As", "In", "P", "P", "Ti", "Ti", "P", "Ti", "Ti", "Ti", "Ti", "Ti", "Ti", "Si", "Si", "Si", "Ti", "Si", "Ti", "Ti", "Ti", "Ti", "Ti", "Ti", "Ti", "Ti", "Ti", "Ti", "Ti", "Si", "Si", "Si", "Si", "Si", "Si", "Si", "Si", "Ti", "Ti", "Ti", "Ti", "Ti", "Ti", "Ti", "Ti", "Si", "Si", "Si", "Si", "Ti", "Ti", "Ti", "Ti"], "cartesian_positions_angstrom": [[0.833, 6.696, -17.065], [-4.49, 3.683, -17.027], [-0.23, 0.685, -17.009], [-3.415, 9.68, -16.99], [-1.837, 5.17, -16.456], [0.288, 3.699, -16.45], [-3.944, 6.68, -16.442], [-6.092, 8.19, -16.422], [-6.3, 5.608, -16.089], [2.636, 4.795, -16.052], [-1.528, 7.734, -16.075], [-2.066, 2.569, -16.051], [0.071, 5.677, -14.777], [-3.736, 4.719, -14.708], [-4.187, 8.621, -14.683], [0.455, 1.775, -14.677], [-3.943, 11.185, -14.323], [-1.796, 9.641, -14.32], [2.386, 6.697, -14.152], [0.318, 8.198, -14.03], [-2.337, 6.694, -13.861], [-1.39, 3.693, -13.866], [1.913, 3.722, -13.791], [-5.616, 6.696, -13.753], [-6.719, 5.07, -12.366], [-1.392, 8.199, -12.216], [-3.751, 8.983, -12.203], [-2.149, 2.163, -12.132], [-0.111, 5.443, -12.037], [-6.079, 8.304, -11.868], [-3.792, 5.461, -11.867], [3.227, 5.54, -11.762], [-2.034, 9.061, -9.662], [-2.087, 2.895, -9.616], [-4.391, 10.437, -9.513], [-0.043, 4.58, -9.514], [-4.146, 4.514, -9.478], [1.969, 2.897, -9.43], [-2.113, 7.587, -7.49], [2.131, 7.494, -7.452], [4.225, 6.03, -7.415], [-6.39, 7.429, -7.374], [-0.025, 6.09, -7.399], [-4.192, 6.1, -7.402], [-4.248, 4.501, -5.309], [-4.248, 10.502, -5.309], [0.0, 4.501, -5.309], [-2.124, 8.954, -5.309], [-6.372, 8.954, -5.309], [-2.124, 2.953, -5.309], [-4.248, 6.048, -3.186], [-2.124, 7.501, -3.186], [0.0, 0.047, -3.186], [-6.372, 7.501, -3.186], [0.0, 6.048, -3.186], [-2.124, 1.5, -3.186], [-4.248, 4.501, -1.062], [-4.248, 10.502, -1.062], [0.0, 4.501, -1.062], [-2.124, 8.954, -1.062], [-6.372, 8.954, -1.062], [-2.124, 2.953, -1.062], [-4.248, 6.048, 1.062], [-2.124, 7.501, 1.062], [0.0, 0.047, 1.062], [-6.372, 7.501, 1.062], [0.0, 6.048, 1.062], [-2.124, 1.5, 1.062], [-4.248, 4.501, 3.186], [-4.248, 10.502, 3.186], [0.0, 4.501, 3.186], [-2.124, 8.954, 3.186], [-6.372, 8.954, 3.186], [-2.124, 2.953, 3.186], [-4.248, 6.048, 5.309], [-2.124, 7.501, 5.309], [0.0, 0.047, 5.309], [-6.372, 7.501, 5.309], [0.0, 6.048, 5.309], [-2.124, 1.5, 5.309], [-2.107, 3.019, 7.386], [-2.14, 9.004, 7.401], [-4.265, 4.526, 7.407], [-6.37, 8.863, 7.501], [0.07, 4.504, 7.457], [-4.292, 10.491, 7.434], [-2.125, 7.448, 9.424], [-4.324, 6.147, 9.47], [0.106, 6.181, 9.48], [-2.112, 1.761, 9.582], [3.992, 5.94, 9.682], [-6.581, 7.435, 9.763], [2.548, 3.838, 11.214], [-2.019, 3.59, 11.505], [-4.552, 4.517, 11.525], [-1.499, 8.117, 11.806], [0.048, 5.249, 12.062], [-6.225, 6.411, 12.249], [-4.284, 7.954, 12.619], [3.853, 6.001, 12.683], [-2.15, 1.866, 13.68], [1.584, 2.723, 14.154], [-6.447, 4.89, 14.194], [1.788, 5.192, 14.194], [-0.415, 6.714, 14.212], [-2.687, 5.737, 14.281], [-4.2, 3.851, 14.236], [-4.579, 9.862, 14.338], [-2.498, 8.291, 14.429], [-0.81, 4.006, 14.779], [-5.018, 6.826, 14.907], [0.382, 0.825, 14.954], [-0.755, 8.295, 16.384], [0.396, 5.519, 16.445], [3.315, 5.292, 16.471], [-2.289, 1.686, 16.493], [-3.961, 8.508, 16.529], [1.856, 3.115, 16.558], [-2.388, 10.639, 16.58], [-2.374, 6.145, 16.616], [-5.023, 6.912, 18.168], [-0.747, 3.938, 18.124], [-3.957, 3.914, 18.097], [0.276, 0.873, 18.117], [-4.499, 9.909, 18.66], [-0.237, 6.921, 18.611], [-2.352, 8.41, 18.603], [1.873, 5.41, 18.642], [-6.371, 4.972, 19.063], [-2.13, 2.003, 19.018], [-2.586, 5.836, 19.085], [1.633, 2.822, 19.049], [-4.241, 7.984, 20.442], [-0.02, 5.0, 20.431], [-0.475, 8.846, 20.406], [3.769, 5.831, 20.439], [-4.485, 5.413, 20.836], [-0.248, 2.408, 20.822], [-6.614, 6.903, 20.83], [-2.367, 3.908, 20.827], [-2.892, 9.925, 21.351], [1.368, 6.927, 21.326], [-1.831, 6.915, 21.359], [2.401, 3.897, 21.333], [-2.97, 5.311, 22.976], [1.27, 2.3, 22.956], [-5.999, 5.517, 22.972], [-1.758, 2.517, 22.961], [-4.478, 7.676, 22.983], [-0.229, 4.669, 22.963], [-0.238, 9.162, 22.959], [3.994, 6.147, 22.975]]}}], "notes_on_the_results": {"notes": ["in cell 1 the two interfaces together are rich in the semiconductor's anions, as the search could choose among a face's endings and add atoms; a real contact with fewer to draw on could have another barrier", "at electron barriers under 0.10 eV the Fermi level is inside r²SCAN's own conduction band, whose electrons may hold the barrier up", "in its cell the two crystals have mixed, so the interface isn't abrupt: the barrier there is that of the mixed layer found, and not of the contact's own crystal and face, and the interface energy includes the heat of that reaction, as far as this thin cell and short search let it go", "the search could add or remove atoms at the chemical potentials given, as if from a reservoir, and the interface energy includes what that gained; had the two crystals been their only source, with pure elements left over or the alloy's proportions shifted, the same cells would give 1.13 J/m², or less if those elements reacted in turn"]}, "run_times": ["structure search with the learned potential PET-MAD (152 atoms): 842 s on 16 vCPUs (Intel Xeon).", "r²SCAN relaxation in our DFT code (152 atoms): 267 s on 16 vCPUs (AMD EPYC).", "r²SCAN single point in our DFT code (152 atoms): 433 s on 60 vCPUs (Intel Xeon)."]}